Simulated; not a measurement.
{"material": "amorphous SiO₂/largely crystalline HfO₂ with an oxide layer of 75% Sc and 25% Y", "family": "dipole layers between amorphous silica and largely crystalline hafnia", "design": {"dopant": "Y", "codopant": "Sc", "share": 75}, "added_cations_1e14_per_cm2": {"Sc": 5.44, "Y": 1.81}, "method": "Learned potentials made this structure. NEP89 quenched the two films, and PET-MAD relaxed them, and then, with every mass set to 25 u, melted the middle of the stack at 5000 K, held it at 3200 K for 4.5 ps, cooled it to 1400 K in 9 ps and then to 100 K, and relaxed it. r²SCAN at 500 eV (PAW, Γ point, dipole correction) then relaxed it for up to 12 steps, towards 0.12 eV/Å. Atoms tagged 0 stayed where the potentials put them, and those tagged 2 moved as one body. The undoped stacks' and crystalline oxides' values were calculated beforehand in the DFT code, with the same PAW files. A threshold shift is the vacuum step of a blank, which is the same stack with a layer of HfO₂, less this stack's.", "check_against_measurements": "This method missed its check: for six elements, differences between mean shifts were 0.32 V off, where 0.25 was allowed and predicting no change gives 0.44. That supports a large change's direction, and not its size. The other quantities are unchecked. Measured with Sc alone, in other stacks: −0.05 V for a whole film of its oxide, with fixed charge taken out (Adachi et al., ECS Transactions 11(4), 157, 2007). Measured with Y alone, in other stacks: −0.14 V for 0.1 nm of its oxide, and −0.22 V for 0.7 nm (Zheng et al., IEEE Transactions on Electron Devices, 2022).", "limits": "There is no silicon channel, gate metal or fixed charge, and the layer was put at the interface by hand. The potentials have no explicit long-range electrostatics. PET-MAD's energies favour large dipoles more than r²SCAN's do, so it probably exaggerates differences between layers. The slab's free faces can set its gap. The melt's height is fixed by an assumed volume for each oxide, which the added thickness mostly repeats.", "note": "This is one small glass. Its step scatters from glass to glass by 0.6 to 1.2 V, depending on the layer, so only the mean of many is a prediction. A state's shares are as the DFT code divides it among the atoms, and another division would give other shares.", "zero_of_the_shifts": "The blank only adds HfO₂ to HfO₂, which should shift nothing, yet its vacuum step lies 0.26 ± 0.05 V from that of the stack with no layer, for an unknown cause. So the zero of these shifts is unsure by about that much, and those from the blank were mostly more negative than the measured ones. This layer's mean shift is negative from the blank and positive from the stack with no layer, so the calculation doesn't show which way it moves a threshold.", "threshold_shift_of_all_cells_V": {"mean": -0.136, "standard_error": 0.066, "cells": 128, "mean_from_the_stack_with_no_layer": 0.129}, "r2SCAN": {"vacuum_step_hafnia_less_silica_eV": -0.5, "slab_gap_eV": 4.018, "highest_filled_state_shares": {"O": 0.94, "Si": 0.01, "Hf": 0.03, "Y": 0.0, "Sc": 0.02}, "lowest_empty_state_shares": {"O": 0.42, "Si": 0.0, "Hf": 0.54, "Y": 0.01, "Sc": 0.03}, "threshold_shift_V": -1.127, "largest_force_left_eV_per_angstrom": 0.064, "dopants": {"Sc": {"effective_coordination_number": 5.22, "oxygen_bond_angstrom": 2.104, "share_of_its_oxygens_on_Si": 0.22, "share_of_its_oxygens_on_Hf": 0.85}, "Y": {"effective_coordination_number": 5.21, "oxygen_bond_angstrom": 2.246, "share_of_its_oxygens_on_Si": 0.45, "share_of_its_oxygens_on_Hf": 0.82}}, "Si_O_Si_bridges": 43, "oxygens_on_one_Si": 10, "O_O_bonds": 0}, "structure_from_the_learned_potentials": {"cell_angstrom": [10.5, 10.5, 29.0], "elements": "O O O Si O Si Si Si O O O O O O Si O Si Si O O O O O O Si O Si O O Si Si Si O Si O O O Si Si O O O O O O O O Si O O O Si O Si O O O O O O Si O Si O Si O Si O Si O Si O O O O O O O Hf O O O O O O Hf Hf Hf O Hf O Hf O O Hf O O O O O O O O O O Hf O O Hf O O O O Hf O Hf Hf O O O O Hf O Hf O O Hf O O O Hf Hf O O Hf Hf Hf Hf O Hf Hf O O Hf O O O O Y Y Sc O Sc O Sc Sc O O Sc O O O O Sc", "tags": "10100011111111100111100011000101010111110011101110101110000000100111000011211211212212221111122212121121122211221111222221211221111121222221222111111111111111111111", "positions_angstrom": [[8.987, 6.623, 13.637], [4.009, 0.845, 5.969], [8.287, 8.647, 15.042], [4.506, 9.771, 6.084], [3.148, 3.468, 6.436], [2.521, 4.906, 7.032], [3.181, 4.85, 9.939], [9.169, 2.966, 9.428], [5.354, 2.611, 10.849], [7.566, 8.65, 12.338], [9.633, 2.3, 12.621], [2.155, 1.583, 16.606], [1.961, 5.595, 10.662], [8.664, 9.045, 9.988], [4.233, 0.027, 14.562], [4.399, 2.02, 8.329], [7.486, 9.611, 6.275], [4.125, 2.102, 9.965], [3.31, 0.568, 13.371], [3.473, 0.738, 10.621], [7.859, 0.57, 11.58], [7.993, 0.663, 6.134], [10.472, 0.589, 6.518], [8.596, 8.468, 5.861], [7.535, 9.598, 10.999], [5.211, 7.774, 11.655], [9.773, 7.464, 6.417], [3.448, 8.718, 5.372], [9.188, 4.302, 8.546], [2.573, 0.472, 11.951], [3.411, 1.947, 7.031], [5.086, 7.953, 13.281], [0.634, 7.739, 5.527], [0.435, 2.769, 11.75], [2.069, 1.305, 7.689], [1.878, 9.517, 11.929], [4.538, 5.429, 10.621], [8.652, 8.198, 13.494], [1.709, 5.496, 12.262], [0.518, 4.308, 12.365], [2.666, 6.396, 6.324], [0.243, 10.16, 8.914], [10.05, 8.93, 12.97], [2.977, 3.271, 10.156], [1.559, 1.723, 12.08], [9.349, 5.873, 6.344], [6.171, 9.718, 10.09], [0.76, 8.352, 12.048], [0.398, 7.996, 10.506], [8.902, 1.745, 8.412], [8.081, 3.003, 10.622], [9.834, 4.478, 7.057], [6.857, 5.76, 11.107], [8.144, 2.067, 11.976], [0.1, 2.782, 10.177], [1.863, 9.152, 7.213], [10.144, 7.732, 7.993], [6.03, 9.548, 5.502], [9.42, 3.087, 6.252], [0.948, 4.583, 7.206], [9.185, 1.55, 6.812], [3.348, 5.159, 8.39], [5.663, 6.674, 10.538], [7.209, 9.273, 7.838], [2.166, 7.961, 6.098], [6.081, 6.981, 14.192], [10.092, 8.715, 9.314], [3.652, 7.357, 13.65], [1.078, 0.036, 7.574], [4.611, 9.432, 7.681], [5.838, 8.989, 8.636], [5.655, 7.423, 9.024], [0.328, 4.347, 20.083], [5.489, 4.223, 14.023], [1.609, 4.33, 23.575], [0.417, 0.562, 19.962], [5.692, 7.731, 20.03], [4.048, 0.821, 23.625], [6.607, 2.482, 15.166], [5.67, 4.47, 19.991], [1.644, 2.583, 21.619], [7.278, 2.927, 13.028], [1.608, 0.83, 23.572], [6.861, 7.824, 23.576], [2.929, 1.389, 19.368], [5.486, 4.324, 22.102], [0.238, 4.327, 22.1], [8.154, 6.073, 23.2], [0.012, 6.069, 17.824], [6.518, 2.79, 19.161], [3.402, 9.896, 15.825], [1.292, 5.975, 19.37], [6.604, 9.095, 17.177], [4.051, 4.323, 23.626], [5.485, 0.822, 22.103], [9.299, 0.826, 23.628], [8.094, 3.754, 15.673], [1.646, 9.575, 21.618], [0.462, 7.821, 20.007], [9.302, 4.325, 23.625], [7.548, 0.87, 14.763], [0.137, 4.64, 15.538], [9.617, 2.578, 21.81], [4.494, 6.924, 16.226], [9.713, 9.014, 17.245], [8.152, 9.573, 23.201], [9.622, 9.578, 21.812], [4.369, 2.573, 21.812], [1.147, 10.279, 16.323], [2.338, 4.189, 18.498], [6.896, 6.076, 21.616], [9.62, 6.075, 21.806], [6.972, 1.689, 17.161], [4.138, 5.596, 14.562], [7.984, 4.284, 18.851], [9.234, 4.451, 17.236], [8.151, 2.575, 23.203], [4.371, 9.572, 21.81], [6.897, 9.569, 21.619], [6.86, 4.327, 23.572], [1.61, 7.824, 23.569], [6.626, 7.316, 16.189], [1.647, 6.072, 21.613], [9.776, 9.334, 19.206], [4.187, 9.557, 18.577], [4.371, 6.073, 21.809], [0.235, 0.828, 22.102], [5.793, 0.901, 19.811], [6.1, 6.134, 17.833], [8.327, 6.294, 16.467], [2.558, 10.075, 19.768], [8.18, 0.024, 16.464], [9.302, 7.823, 23.622], [1.559, 9.577, 18.158], [0.238, 7.824, 22.097], [5.489, 7.822, 22.103], [2.902, 6.072, 23.198], [2.901, 2.574, 23.201], [4.051, 7.822, 23.626], [7.07, 6.188, 19.542], [2.902, 9.571, 23.2], [6.894, 2.573, 21.62], [6.858, 0.824, 23.572], [6.46, 9.465, 19.265], [2.957, 6.749, 18.535], [5.262, 9.473, 13.87], [3.322, 4.581, 16.081], [1.383, 8.242, 15.901], [4.207, 1.152, 17.471], [9.216, 4.544, 13.947], [5.926, 4.141, 11.949], [5.036, 3.163, 17.888], [3.187, 8.148, 17.087], [0.029, 3.035, 17.768], [1.624, 3.558, 16.556], [1.202, 2.632, 19.435], [1.152, 6.928, 12.722], [2.878, 4.876, 13.137], [10.098, 7.321, 16.204], [4.88, 1.344, 15.257], [8.203, 0.02, 18.794], [8.165, 7.96, 19.441], [9.992, 0.698, 15.956], [4.174, 5.101, 17.898]]}, "structure_after_r2SCAN": {"cell_angstrom": [10.5, 10.5, 29.0], "elements": "O O O Si O Si Si Si O O O O O O Si O Si Si O O O O O O Si O Si O O Si Si Si O Si O O O Si Si O O O O O O O O Si O O O Si O Si O O O O O O Si O Si O Si O Si O Si O Si O O O O O O O Hf O O O O O O Hf Hf Hf O Hf O Hf O O Hf O O O O O O O O O O Hf O O Hf O O O O Hf O Hf Hf O O O O Hf O Hf O O Hf O O O Hf Hf O O Hf Hf Hf Hf O Hf Hf O O Hf O O O O Y Y Sc O Sc O Sc Sc O O Sc O O O O Sc", "tags": "10100011111111100111100011000101010111110011101110101110000000100111000011211211212212221111122212121121122211221111222221211221111121222221222111111111111111111111", "positions_angstrom": [[9.009, 6.802, 13.723], [4.009, 0.845, 5.969], [8.086, 8.821, 14.861], [4.506, 9.771, 6.084], [3.148, 3.468, 6.436], [2.521, 4.906, 7.032], [3.156, 4.883, 9.938], [9.169, 2.962, 9.419], [5.317, 2.552, 10.842], [7.521, 8.656, 12.209], [9.583, 2.307, 12.585], [1.939, 1.692, 16.365], [1.93, 5.658, 10.607], [8.642, 9.103, 9.933], [4.211, 0.044, 14.417], [4.399, 2.02, 8.329], [7.486, 9.611, 6.275], [4.081, 2.107, 9.939], [3.522, 0.654, 13.109], [3.33, 0.747, 10.462], [7.796, 0.613, 11.557], [7.993, 0.663, 6.134], [10.472, 0.589, 6.518], [8.596, 8.468, 5.861], [7.504, 9.662, 10.929], [5.201, 7.849, 11.523], [9.773, 7.464, 6.417], [3.448, 8.718, 5.372], [9.188, 4.302, 8.546], [2.548, 0.512, 11.861], [3.411, 1.947, 7.031], [5.013, 7.936, 13.138], [0.634, 7.739, 5.527], [0.392, 2.772, 11.732], [2.069, 1.305, 7.689], [1.842, 9.565, 11.949], [4.518, 5.449, 10.615], [8.586, 8.331, 13.395], [1.609, 5.529, 12.197], [0.412, 4.351, 12.23], [2.666, 6.396, 6.324], [0.243, 10.16, 8.914], [9.989, 9.043, 12.88], [2.966, 3.306, 10.16], [1.536, 1.756, 12.116], [9.349, 5.873, 6.344], [6.138, 9.787, 10.039], [0.718, 8.401, 12.027], [0.377, 8.024, 10.488], [8.902, 1.745, 8.412], [8.066, 3.019, 10.585], [9.834, 4.478, 7.057], [6.837, 5.75, 11.116], [8.086, 2.109, 11.958], [0.099, 2.732, 10.149], [1.863, 9.152, 7.213], [10.144, 7.732, 7.993], [6.03, 9.548, 5.502], [9.42, 3.087, 6.252], [0.948, 4.583, 7.206], [9.185, 1.55, 6.812], [3.348, 5.159, 8.39], [5.668, 6.675, 10.516], [7.209, 9.273, 7.838], [2.166, 7.961, 6.098], [6.012, 6.9, 13.962], [10.072, 8.731, 9.299], [3.557, 7.329, 13.358], [1.078, 0.036, 7.574], [4.611, 9.432, 7.681], [5.838, 8.989, 8.636], [5.655, 7.423, 9.024], [0.079, 4.406, 19.71], [5.297, 4.182, 13.936], [1.352, 4.379, 23.199], [0.172, 0.623, 19.599], [5.465, 7.788, 19.666], [3.791, 0.87, 23.249], [6.448, 2.648, 15.115], [5.359, 4.493, 19.571], [1.387, 2.632, 21.242], [7.245, 3.069, 12.944], [1.351, 0.879, 23.195], [6.604, 7.873, 23.2], [2.715, 1.408, 19.14], [5.228, 4.373, 21.726], [-0.02, 4.376, 21.723], [7.897, 6.122, 22.823], [-0.03, 6.093, 17.441], [6.409, 2.825, 18.809], [3.175, 9.995, 15.55], [1.13, 6.016, 19.054], [6.424, 9.255, 16.889], [3.794, 4.372, 23.25], [5.228, 0.871, 21.727], [9.041, 0.875, 23.251], [7.886, 4.043, 15.434], [1.389, 9.624, 21.241], [0.251, 7.854, 19.641], [9.044, 4.374, 23.249], [7.381, 1.05, 14.575], [-0.047, 4.73, 15.249], [9.36, 2.627, 21.433], [4.367, 7.222, 15.865], [9.627, 9.156, 16.933], [7.895, 9.622, 22.825], [9.365, 9.627, 21.436], [4.112, 2.622, 21.436], [0.978, 10.322, 16.011], [2.192, 4.169, 18.296], [6.638, 6.124, 21.24], [9.363, 6.124, 21.43], [7.154, 1.95, 16.992], [4.016, 5.651, 14.439], [7.801, 4.417, 18.621], [9.057, 4.574, 17.008], [7.894, 2.624, 22.826], [4.113, 9.621, 21.433], [6.64, 9.618, 21.242], [6.603, 4.376, 23.196], [1.353, 7.873, 23.193], [6.457, 7.466, 15.952], [1.389, 6.121, 21.237], [9.575, 9.403, 18.895], [4.032, 9.617, 18.296], [4.114, 6.122, 21.433], [-0.023, 0.877, 21.726], [5.577, 0.991, 19.423], [5.841, 6.182, 17.498], [8.163, 6.507, 16.462], [2.401, 10.079, 19.472], [8.097, 0.163, 16.207], [9.045, 7.872, 23.246], [1.466, 9.631, 17.838], [-0.02, 7.873, 21.721], [5.232, 7.871, 21.726], [2.644, 6.121, 22.822], [2.643, 2.623, 22.824], [3.793, 7.871, 23.25], [6.883, 6.296, 19.17], [2.645, 9.62, 22.824], [6.637, 2.622, 21.243], [6.6, 0.872, 23.196], [6.242, 9.542, 18.939], [2.823, 6.768, 18.275], [5.22, 9.393, 13.859], [3.144, 4.768, 15.963], [1.226, 8.286, 15.596], [3.908, 1.223, 17.246], [9.028, 4.656, 13.699], [5.806, 4.136, 11.916], [4.99, 3.157, 17.397], [2.996, 8.204, 16.837], [-0.163, 3.114, 17.44], [1.437, 3.679, 16.28], [0.976, 2.656, 19.104], [1.038, 6.95, 12.679], [2.743, 4.852, 13.07], [9.952, 7.352, 15.856], [4.848, 1.312, 15.187], [8.011, 0.082, 18.526], [7.964, 8.024, 19.108], [9.871, 0.766, 15.537], [4.04, 5.031, 17.85]]}, "run_times": ["melt and quench of 2 cells with the learned potential PET-MAD, 64 runs (164 atoms): 3,015 to 5,520 s each on 4 vCPUs (AMD EPYC, Intel Xeon).", "r²SCAN relaxation, 128 runs (164 atoms): 101 to 997 s each on 16 vCPUs (AMD EPYC, Intel Xeon).", "HSE06 single point, 4 runs (164 atoms): 421 to 898 s each on 16 vCPUs (AMD EPYC, Intel Xeon)."]}